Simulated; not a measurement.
{"formula": "CsF", "space_group": "Fm-3m", "property": "the electronic and static permittivities, Born charges and optical vibrations at Γ", "method": {"name": "the dielectric response, starting from the crystal as relaxed in PBEsol", "program": "our DFT code", "run_in": "PBEsol", "as_run": ["Our DFT code calculated the response to a field and the vibrations at Γ by perturbation theory in PBEsol, for the relaxed crystal."], "by_quantity": ["birefringence: PBEsol, of the electrons alone, at long wavelengths; in size", "refractive index: PBEsol, of the electrons alone, at long wavelengths"], "in_general": "Perturbation theory gives the electronic permittivity and, except in most magnets, the Born charges. Where it can't take the ground state's functional, another stands in. Harmonic vibrations give the ions' part. Against measurements, r²SCAN's electronic permittivity was typically 5% off (HSE06's 2%), at worst 31% high or 66% low, and the top frequency 3%. Across 120 crystals, r²SCAN's static permittivity was typically 4% off below 20, and 21% above. Our DFT code gives the electrons' response and force constants. A repeat uses VASP. Our own scripts take slopes where runs give only forces or Berry phases, impose symmetry and sum rules, find the modes, and apply Gonze and Lee's formulas."}, "notes": ["Our DFT code calculated the response to a field and the vibrations at Γ by perturbation theory in PBEsol, for the relaxed crystal."], "values": {"electronic_permittivity": 2.42, "static_permittivity": 10.0, "refractive_index": 1.557, "birefringence": 0, "lowest_optical_vibration_at_Γ_in_cm⁻¹": 115, "highest_vibration_at_Γ_without_the_longitudinal_shift_in_cm⁻¹": 115, "highest_vibration_at_Γ_with_the_longitudinal_shift_in_cm⁻¹": 233}, "structure": {"cell": {"a": 5.956}, "sites": [["Cs", "4a", 0, 0, 0], ["F", "4b", 0.5, 0.5, 0.5]], "relaxed_in": "PBEsol", "starting_structure": "a measured one from the Crystallography Open Database"}, "notes_on_the_results": {"notes": ["Electronic permittivity ε∞, with the ions held: 2.42. Well below the gap and above the vibrations, the mean gives a refractive index of 1.557.", "Born charges in e, as means over directions: Cs +1.33, F −1.33.", "Static permittivity, with the ions free and the cell held: 9.96. The ions' part comes from the vibration at 115 cm⁻¹, whose kinetic energy is 87% F and 13% Cs.", "Optical vibrations at Γ, without the longitudinal shift, in cm⁻¹: 115* (×3). Those marked * are infrared-active. With the field that a long polar wave brings, the highest frequency in any direction is 233 cm⁻¹."]}, "run_times": {"this_calculation": ["Our DFT code, PBEsol DFPT Γ-point phonons, permittivity and Born charges with their ground state (2 atoms, 6×6×6 k-mesh): 8 s on 4 vCPUs (Intel Xeon)."]}}